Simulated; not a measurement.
{"formula": "CaAs", "space_group": "P-62m", "property": "second-order optical susceptibility", "method": {"name": "r²SCAN perturbation theory to third order, for the electrons at low frequency with the ions held, on the structure from r²SCAN+rVV10", "program": "The DFT code, with our own scripts for the figures over directions", "known_error": "The error of these figures isn't known, since our tests against measurement counted no such run."}, "notes": ["The response has local fields but no excitons, and keeps r²SCAN's own gap, which is about 0.1 eV on its k-mesh, though a mesh can miss the band edges."], "caution": "Some of these results are doubtful; see the notes after them.", "structure": {"cell": {"a": 7.831, "c": 5.884}, "sites": [["Ca", "3f", 0.3156, 0, 0], ["Ca", "3g", 0.6496, 0, 0.5], ["As", "2e", 0, 0, 0.2879], ["As", "4h", "1/3", "2/3", 0.2171]], "relaxed_in": "r²SCAN+rVV10", "starting_structure": "a measured one from the Crystallography Open Database"}, "values": {"powder_d_pm_per_V": null, "largest_d_with_pump_and_harmonic_polarised_alike_pm_per_V": null}, "ground_state": {"method": "r²SCAN+rVV10", "program": "dft", "energy_above_hull_meV_per_atom": 0, "magnetic_order": "none"}, "notes_on_the_results": {"notes": ["This run failed a check, so its figures are only in these notes, as calculated, and aren't given as values. In r²SCAN+rVV10 the gap is only 0.07 eV, under our limit of 0.3 eV, below which a response of third order may be far off.", "d = χ⁽²⁾/2 in pm/V, with x along a and z along c: d₁₁ = −4.27, and symmetry gives the rest.", "Kurtz and Perry's root mean square over orientations, as for a powder, is 2.95 pm/V. With the pump and its harmonic polarised alike, d reaches 4.27 pm/V, along a.", "The electrons' refractive index at low frequency is 2.523 for light polarised across c and 3.667 along it. Miller's ratio, the powder's d over the cube of the mean susceptibility of 7.73, is 0.006 pm/V.", "The remaining notes are on the crystal's structure and ground state.", "Learned potentials relaxed some other structures of this formula and put them higher, and DFT didn't calculate them, so one may still be lower.", "In r²SCAN+rVV10, a gap as narrow as this crystal's is often half the real one, or less."]}, "run_times": {"this_property": ["r²SCAN DFPT Raman tensors and χ⁽²⁾ with their ground state (12 atoms, 36 k-points, 1,815-point k-mesh for the density and further k-points of its own for the field's response): 20 min on 16 vCPUs (AMD EPYC)."]}}